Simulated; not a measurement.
{"formula": "MgZnCo4S8", "space_group": "F-43m", "property": "relaxed structure and formation energy", "method": {"name": "r²SCAN", "program": "dft", "known_error": "On compounds other than oxides and halides in our tests, it missed measured formation enthalpies by 0.06 eV per atom and volumes by 1.6% on average. Its competing phases and elements may have used any of our builds. Put on one zero, their energies agreed within 0.13 meV per atom in nine of ten, but about one magnetic run in fifty ended in another state."}, "notes": ["A learned potential took the relaxation's first steps, and DFT finished it. No distortion of lower symmetry was looked for, except any that an order of spins or orbitals brings, so the crystal may be unstable against one.", "The hull is built from a list of measured and predicted phases of these elements, in the same method. Most of those were relaxed by a learned potential and then loosely by DFT, which in a few left the potential's cell as it was.", "In our tests the cohesive energies of 22 transition metals missed by 0.4 eV per atom on average, and a compound carries its elements' errors in proportion.", "A label such as S1 counts that element's sites, in the structure's order.", "The relaxed crystal is itself among the listed phases, one from the Materials Project."], "values": {"formation_energy_eV_per_atom": -0.708, "energy_above_hull_meV_per_atom": 40, "cohesive_energy_eV_per_atom": 3.97, "band_gap_eV": 1.08, "gap_is_direct": false, "least_direct_gap_eV": 1.26, "density_g_per_cm3": 4.27, "volume_Å3_per_atom": 16.16, "magnetic_order": "none", "dimensions_of_bonding": 3, "is_polar": false, "nearest_neighbours_Å": {"Co–S": 2.26, "Zn–S": 2.34, "Mg–S": 2.38}, "neighbours": {"Mg": "4 S at 2.38 Å [MgS₄ tetrahedron]", "Zn": "4 S at 2.34 Å [ZnS₄ tetrahedron]", "Co": "6 S (3 at 2.26 and 3 at 2.29 Å) [CoS₆ octahedron, angles 81 to 98°]", "S1": "3 Co at 2.29 Å and 1 Zn at 2.34 Å", "S2": "3 Co at 2.26 Å and 1 Mg at 2.38 Å"}, "shortest_distances_of_other_pairs_Å": {"Co–Co": 3.41}, "lowest_mixture_of_other_formulas": [{"formula": "Co3S4", "space_group": "Fd-3m", "share_of_atoms": 0.5, "formation_energy_eV_per_atom": -0.541, "structure_is_from": "the Materials Project"}, {"formula": "CoS2", "space_group": "Pa-3", "share_of_atoms": 0.214, "formation_energy_eV_per_atom": -0.46, "structure_is_from": "the Materials Project"}, {"formula": "MgS", "space_group": "Fm-3m", "share_of_atoms": 0.143, "formation_energy_eV_per_atom": -1.677, "structure_is_from": "the Materials Project"}, {"formula": "ZnS", "space_group": "F-43m", "share_of_atoms": 0.143, "formation_energy_eV_per_atom": -0.982, "structure_is_from": "the Materials Project"}], "energy_above_that_mixture_meV_per_atom": 40}, "structure": {"cell": {"a": 9.672}, "sites": [["Mg", "4a", 0, 0, 0], ["Zn", "4c", 0.25, 0.25, 0.25], ["Co", "16e", 0.6254, 0.6254, 0.6254], ["S", "16e", 0.3898, 0.3898, 0.3898], ["S", "16e", 0.8576, 0.8576, 0.8576]], "relaxed_in": "r²SCAN", "before_relaxation": {"source": "a calculated one from the Materials Project", "space_group": "F-43m", "cell": {"a": 9.723}, "sites": [["Mg", "4a", 0, 0, 0], ["Zn", "4c", 0.25, 0.25, 0.25], ["Co", "16e", 0.6254, 0.6254, 0.6254], ["S", "16e", 0.3912, 0.3912, 0.3912], ["S", "16e", 0.8566, 0.8566, 0.8566]]}}, "notes_on_the_results": {"notes": ["Through its 4 S, Mg shares corners with 12 Co. Through its 4 S, Zn shares corners with 12 Co. Through its 6 S, Co shares edges with 6 Co, and corners with 3 Mg and 3 Zn.", "The formation energy is relative to hcp Mg, hcp Zn, ferromagnetic fcc Co (lower in r²SCAN than its usual form) and orthorhombic S₈.", "Learned potentials relaxed some other structures of this formula and put them higher, and DFT didn't calculate them. The nearest are in space groups C2/m and R3m, and are estimated to lie about 105 and 115 meV per atom higher.", "No lower state came from starting with parallel or opposed spins.", "The band gap is indirect, from a point near k = (0.44, 0.33, 0) to a point near k = (1, 0.11, 0.08). The least direct gap lies at a point near k = (1, 0.14, 0.11). Here k is in the reciprocal axes of the conventional cell.", "At its size, the gap in r²SCAN is typically 20 to 40% too narrow, by our tests, and can be under half the real one."]}, "run_times": {"relaxation_and_ground_state": ["The learned potential PET-OMat, first guess at the structure, which DFT may not use (14 atoms): 14 s on 4 vCPUs (Intel Xeon).", "r²SCAN single point, 6 runs (14 atoms): from 4 s (3×3×3 k-mesh, light settings) to 34 s (5×5×5 k-mesh, spin-polarised, light settings) on 4 vCPUs (AMD EPYC), summing to 1.7 min.", "r²SCAN single point, 3 runs (28 atoms, 64 k-points, spin-polarised, light settings): 17 to 28 s each on 16 vCPUs (AMD EPYC), summing to 62 s.", "r²SCAN relaxation (14 atoms, 4×4×4 k-mesh, 5 steps): 15 s on 4 vCPUs (AMD EPYC).", "r²SCAN single point with band energies, 5 runs (14 atoms, 4×4×4 k-mesh): from 9 s (bands at 10 k-points) to 14 s (bands at 21 k-points) on 4 vCPUs (AMD EPYC), summing to 55 s.", "Together these used 29 vCPU-minutes."]}}